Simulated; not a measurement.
{"formula": "HoMn12", "space_group": "I-4m2", "property": "phonon-limited electrical resistivity", "method": {"name": "An attempt at harmonic phonons and their coupling to each spin's electrons by linear response in PBEsol, without spin–orbit coupling", "program": "our DFT code", "known_error": "It leaves out magnons and disorder of the spins, and in our tests it gave 0.24 to 0.79 times the measured resistivities of seven magnets that are ordered at 300 K, and Fe's current a polarisation of 21%, against 77% measured in a film (arXiv:2412.20531), but no crystal in those tests has 4f moments."}, "notes": ["It's in PBEsol since we don't run r²SCAN's linear response on magnets.", "The remaining notes are on the crystal's structure and ground state.", "Ho is calculated as trivalent, with its 4f electrons held in the core, so their moment and levels are left out. Its PAW file is pslibrary's, regenerated with an added f projector that was set by agreement with VASP.", "r²SCAN can give a metal moments that are too large, or that the real one lacks, and can choose the wrong order.", "r²SCAN's large moments on Mn made several metals' volumes over 5% too large in our tests."], "caution": "The crystal's structure or ground state is in some doubt; see the notes after the results.", "structure": {"cell": {"a": 9.043, "c": 5.031}, "sites": [["Ho", "2a", 0, 0, 0], ["Mn", "8h", 0.2463, 0.7463, 0.25], ["Mn", "8i", 0.2235, 0, 0.5275], ["Mn", "8i", 0.3516, 0, 0.036]], "relaxed_in": "r²SCAN", "starting_structure": "a measured one from the Crystallography Open Database"}, "values": {"resistivity_300K_microohm_cm": null}, "ground_state": {"method": "r²SCAN", "program": "our DFT code", "energy_above_hull_meV_per_atom": 14, "magnetic_order_without_4f_moments": "antiferromagnetic", "kind_of_order_is_decided_in_this_method": false}, "notes_on_the_results": {"notes": ["No value is given. PBEsol loses its moments, so the response would be of another state than the ground state's. Either state may be the real one.", "The remaining notes are on the crystal's structure and ground state.", "Its volume ends 18% larger than in the measured structure from which it began, which is beyond the usual error.", "The crystal's relaxation began in space group I4/mmm with 13 atoms in the primitive cell, and didn't keep that symmetry.", "The magnetic order is undecided, since the runs disagree on how the lowest states rank.", "Against the structure on which the magnetic orders were first compared, the lowest one's relaxation strains the crystal by up to 1.9% and shifts atoms by up to 0.18 Å."]}, "run_times": {"this_property": ["Our DFT code, PBEsol single point, 2 runs (26 atoms): 84 s (300 k-points) and 2.2 min (24 k-points, spin-polarised) on 4 vCPUs (Intel Xeon).", "Our DFT code, PBEsol single point (26 atoms, 300 k-points, spin-polarised): 3.9 min on 16 vCPUs (Intel Xeon).", "Our DFT code, PBEsol relaxation, with its SCF unconverged (26 atoms, 90 k-points, spin-polarised, 4 steps): 8.9 min on 16 vCPUs (AMD EPYC).", "Our DFT code, PBEsol relaxation, 2 runs (26 atoms): 91 s (160 k-points, 7 steps) and 34 min (90 k-points, spin-polarised, 11 steps) on 16 vCPUs (AMD EPYC).", "Together these used 13 vCPU-hours."]}}